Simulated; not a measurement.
{"formula": "Na3La2NpSe6", "space_group": "C2/m", "property": "band gap", "method": {"name": "HSE06, without phonons or spin–orbit coupling", "program": "dft", "known_error": "We have no test on such magnets, and in our tests on four magnetic dioxides of actinides HSE06 missed the measured gap by 0.3 eV on average."}, "notes": ["Whether the gap is direct is judged in the zone of the magnetic cell, which is twice as large as the crystal's primitive cell and folds its bands.", "HSE06 with spin–orbit coupling isn't set up here for magnets.", "Spin–orbit coupling, which is left out, splits a partly filled f shell, and may change this gap markedly.", "The remaining notes are on the crystal's structure and ground state.", "A partly filled 5f shell has several states in r²SCAN, and a calculation can end in one that is up to 0.1 eV per atom above the lowest, with another gap and another ranking of the magnetic orders.", "The ground state's moments on neptunium are the spins alone, without the orbital moments that spin–orbit coupling brings. The real moments on neptunium, and their order, may be quite different, or they may vanish.", "r²SCAN puts the filled 5f levels of neptunium too high and the empty ones too low, so the real gap may be much wider than r²SCAN's.", "r²SCAN+rVV10 can choose the wrong magnetic order, or give one to a crystal that really has none."], "values": {"band_gap_eV": 2.17, "gap_type": "indirect", "least_direct_gap_eV": 2.22, "band_gap_with_spin_orbit_eV": null}, "structure": {"cell": {"a": 7.475, "b": 12.947, "c": 7.274, "beta": 110.04}, "sites": [["Na", "2a", 0, 0, 0], ["Na", "4g", 0, 0.3332, 0], ["La", "4h", 0, 0.1666, 0.5], ["Np", "2d", 0, 0.5, 0.5], ["Se", "4i", 0.2521, 0, 0.7401], ["Se", "8j", 0.2444, 0.336, 0.7412]], "relaxed_in": "r²SCAN+rVV10", "starting_structure": "a calculated one from the Alexandria database"}, "ground_state": {"method": "r²SCAN+rVV10", "program": "dft", "energy_above_hull_meV_per_atom": 0, "band_gap_eV": 1.37, "magnetic_order": "antiferromagnetic"}, "notes_on_the_results": {"notes": ["The remaining notes are on the crystal's structure and ground state.", "The spins lie 7.3 Å or more apart and hardly couple, so they would be paramagnetic at all but the lowest temperatures."]}, "run_times": {"this_property": ["HSE06 single point with band energies, 2 runs (24 atoms, 12 k-points, bands at 5 k-points, spin-polarised): 17 to 25 min each on 32 vCPUs (Intel Xeon).", "PBEsol+U single point, 2 runs (24 atoms, 4 k-points, spin-polarised): 43 to 95 s each on 4 vCPUs (Intel Xeon).", "PBEsol+U search for the lowest filling of the orbitals (24 atoms, 4 k-points, spin-polarised, light settings): 1.8 min on 4 vCPUs (Intel Xeon).", "Together these used 22 vCPU-hours."]}}